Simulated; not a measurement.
{"formula": "Pb4O2SBr2", "space_group": "C2/m", "property": "effective masses", "method": {"name": "r²SCAN+rVV10 without spin–orbit coupling or phonons, as the bare bands' conductivity masses, averaged over each edge's carriers at 300 K", "program": "The DFT code and BoltzTraP2 26.3.1", "known_error": "Without spin–orbit coupling, masses in compounds of Tl, Pb, Bi, Po or At can be far off, and in our tests on two lead chalcogenides were about four times the measured ones or more."}, "notes": ["A carrier's mass is the harmonic mean over directions.", "The distance to the next band is the least at one k-point, among the states within 0.1 eV of the edge.", "Spin–orbit coupling on its heavy atoms can change the masses markedly.", "Coordinates of k are in the reciprocal axes of the conventional cell.", "The remaining notes are on the crystal's structure and ground state.", "The gap in r²SCAN+rVV10 is typically 20 to 30% too narrow, by our tests.", "With spin–orbit coupling a gap in r²SCAN+rVV10 is usually too narrow, so it needn't be nearer the real one than the gap without."], "caution": "Some of these results are doubtful; see the notes after them.", "values": {"electron_mass_mₑ": 0.29, "electron_masses_by_direction_mₑ": {"along b": 0.22, "at 21° from [10−1]": 0.26, "at 19° from [101]": 0.56}, "electron_density_of_states_mass_mₑ": 0.3, "effective_density_of_conduction_states_at_300_K_per_cm3": 4.2e+18, "conduction_bottom_at": "Γ", "distance_to_the_next_conduction_band_eV": 1.14, "hole_mass_mₑ": 1.2, "hole_masses_by_direction_mₑ": {"along b": 0.69, "at 3° from c": 1.3, "at 3° from the normal to the bc plane": 5.1}, "hole_density_of_states_mass_mₑ": 2.4, "effective_density_of_valence_states_at_300_K_per_cm3": 9.4e+19, "valence_top_at": "zone-boundary point k = (1, 0, 0)", "distance_to_the_next_valence_band_eV": 0.54}, "structure": {"cell": {"a": 15.746, "b": 4.001, "c": 7.591, "beta": 108.3}, "sites": [["Pb", "4i", 0.2102, 0, 0.1627], ["Pb", "4i", 0.4614, 0, 0.2306], ["O", "4i", 0.323, 0, 0.0249], ["S", "2a", 0, 0, 0], ["Br", "4i", 0.134, 0, 0.5638]], "relaxed_in": "r²SCAN+rVV10", "starting_structure": "a calculated one from the Alexandria database"}, "ground_state": {"method": "r²SCAN+rVV10", "program": "dft", "energy_above_hull_meV_per_atom": 5, "magnetic_order": "none"}, "notes_on_the_results": {"notes": ["With spin–orbit coupling the conduction bottom is at the zone-boundary point k = (0.5, 0.5, −0.5), so the electrons' masses may differ from these."]}, "run_times": {"this_property": ["r²SCAN+rVV10 single point with band energies, 5 runs (9 atoms, 48 k-points): from 7 s (bands at 72 k-points) to 19 s (bands at 257 k-points) on 16 vCPUs (Intel Xeon), summing to 62 s.", "r²SCAN+rVV10 single point with band energies (9 atoms, 48 k-points, bands at 1 k-point): 13 s on 4 vCPUs (Intel Xeon).", "BoltzTraP2, band interpolation and Boltzmann transport (9 atoms, 4 bands, 582 irreducible k-points): 6 s on 4 vCPUs (AMD EPYC).", "Together these used 18 vCPU-minutes."]}}